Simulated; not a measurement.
{"material": "amorphous As₄₀Ge₁₉Se₄₁", "family": "infrared chalcogenide glasses", "design": {"base": "Se", "second": "Ge", "second_percent": 19, "third": "As", "third_percent": 40, "fourth": null, "fourth_percent": 0}, "nominal_atomic_percent": {"As": 40.0, "Ge": 19.0, "Se": 41.0}, "method": "One cell of this glass, which learned potentials quenched from the melt and DFT then relaxed. One cell's values scatter about the glass's. The melts were cooled under a load, which was chosen to bring six trial glasses near their measured densities. So fast a quench leaves more disorder than a real glass has, and the composition may really crystallise or unmix. VASP then calculated the cells in r²SCAN+rVV10 at one k-point, without spin. A cell counts as relaxed if no force is over 0.15 eV/Å. A learned potential proposes how the ions follow a strain or a field, and directions in which it slides are pinned. That can leave one cell's modulus a fifth too high. The moduli are Voigt's averages, an upper bound. Neighbours are counted within 0.4 Å of the sum of their covalent radii but not across four-membered rings, and their means are over the atoms. The mean bond length averages each kind of bond's median. The formation energy is from the elements' crystals and molecules, whose runs had their own cutoff and k-meshes, with no correction. The electrons' responses are plain r²SCAN's. The spectrum is of independent electrons on a finer mesh, with the empty bands raised by HSE06's shift. Tauc's line is fitted where α is 100,000 to 400,000 per cm. The index is at 1550 nm, from that spectrum alone. The index leaves out the defects' absorption, below the Tauc gap or under 0.25 eV in r²SCAN. A nearly gapless cell's index can be a fifth from the others'.", "check_against_measurements": {"summary": "Against measurements on chalcogenide films and glasses, this method's mean error, and its root-mean-square error in a change, were: density 3% low and 4% (32 cases, and 1 with no value); Young's modulus 14% low and 20% (32 cases); index 7% high and 11% (18 cases); dielectric constant κ 4% high and 24% (8 cases, and 2 with no value); Tauc gap 22% low and 29% (27 cases). Over amorphous materials of all sorts, they were 1% high and 2% for 50 bond lengths, and 1% high and 13% for 53 coordination numbers. Between like materials the Tauc gap did no better than predicting no change. There were too few cases to judge dielectric constant κ. No formation energy or thermal conductivity was compared.", "properties": {"density": {"bar": "met", "least_change_taken_as_resolved": "10%"}, "Young's modulus": {"bar": "missed, with an error in a change of 20%, against a bar of 13% and 44% for predicting no change", "least_change_taken_as_resolved": "22%"}, "refractive index": {"bar": "missed, with an error in a change of 11%, against a bar of 3.5% and 22% for predicting no change", "least_change_taken_as_resolved": "13%"}, "mean bond length": {"bar": "missed, with an error in a change of 2.7% among films, against a bar of 2% and 22% for predicting no change", "least_change_taken_as_resolved": "4%"}, "mean coordination number": {"bar": "missed, with an error in a change of 13% (15% among films), against a bar of 10% and 69% for predicting no change", "least_change_taken_as_resolved": "17%"}}, "failed": {"Tauc gap, between like materials": "an error in a change of 29%, against a bar of 9% and 24% for predicting no change"}}, "atoms_in_the_cell": {"As": 40, "Ge": 19, "Se": 41}, "density_g_per_cm3": 4.386, "youngs_modulus_gpa": 23.402, "mean_coordination": 2.76, "mean_bond_length_angstrom": 2.437, "formation_energy_ev_per_atom": -0.041, "static_dielectric_constant": 11.717, "refractive_index": 2.993, "tauc_gap_ev": 1.316, "bulk_modulus_gpa": 16.616, "shear_modulus_gpa": 9.248, "electronic_dielectric_constant": 8.297, "hse06_gap_between_levels_at_gamma_ev": 0.976, "failures": [], "structure_from_the_learned_potential": {"cubic_cell_side_angstrom": 14.147, "positions_angstrom": {"As": [[6.023, 9.243, 5.901], [11.084, 7.331, 8.887], [8.453, 2.282, 12.29], [10.996, 2.41, 12.457], [5.248, 11.161, 10.212], [3.954, 13.365, 1.332], [8.935, 6.249, 9.605], [9.361, 8.88, 4.617], [12.218, 7.108, 11.079], [12.542, 9.569, 11.171], [2.85, 2.946, 10.467], [12.923, 10.461, 5.328], [7.324, 10.193, 3.994], [0.477, 0.943, 8.242], [8.936, 8.172, 13.177], [9.179, 12.869, 5.796], [2.688, 0.747, 9.338], [8.082, 12.825, 12.313], [8.983, 5.946, 12.057], [8.855, 11.089, 10.737], [10.969, 12.972, 7.537], [10.696, 0.671, 0.841], [7.499, 9.649, 7.859], [4.626, 11.191, 6.633], [1.696, 2.155, 12.533], [14.052, 4.193, 5.382], [11.593, 3.01, 0.628], [5.719, 13.117, 11.666], [7.164, 2.862, 7.677], [1.72, 12.871, 0.394], [5.991, 1.12, 9.064], [6.947, 9.528, 10.874], [6.389, 6.03, 12.013], [11.619, 9.56, 1.428], [6.476, 11.902, 8.171], [9.533, 8.178, 1.425], [2.462, 13.923, 12.434], [3.573, 6.727, 6.191], [6.208, 8.636, 2.38], [5.266, 2.537, 11.017]], "Ge": [[10.866, 6.169, 1.578], [3.77, 11.697, 3.145], [1.2, 6.376, 5.663], [12.949, 12.852, 6.08], [10.378, 9.992, 12.319], [4.899, 11.967, 13.679], [9.222, 10.469, 6.408], [1.561, 10.57, 11.735], [6.404, 8.878, 13.225], [11.022, 10.452, 3.686], [1.383, 7.529, 9.1], [7.793, 2.884, 4.275], [5.093, 5.07, 3.401], [13.676, 5.928, 2.729], [10.278, 4.204, 9.115], [4.067, 4.738, 14.015], [0.96, 2.005, 6.011], [1.009, 14.059, 3.488], [10.673, 3.458, 5.49]], "Se": [[3.27, 2.486, 0.171], [8.658, 0.478, 10.725], [8.6, 4.803, 5.355], [4.235, 4.488, 5.562], [11.497, 10.526, 7.455], [11.573, 5.966, 3.862], [6.706, 1.454, 5.817], [9.81, 1.806, 3.781], [12.045, 3.463, 10.621], [10.706, 11.351, 0.111], [0.564, 3.844, 3.116], [9.611, 4.253, 1.039], [6.121, 3.082, 2.576], [3.922, 9.324, 2.986], [13.203, 0.758, 4.747], [2.665, 1.273, 4.476], [13.01, 6.256, 0.484], [0.272, 6.25, 10.757], [14.041, 9.475, 13.02], [4.102, 1.468, 7.573], [3.449, 10.077, 13.153], [1.389, 11.726, 3.762], [0.059, 7.848, 7.149], [0.312, 0.449, 1.317], [5.09, 12.704, 4.829], [8.376, 1.205, 0.265], [6.25, 4.517, 10.092], [11.686, 0.185, 12.792], [6.883, 10.989, 0.387], [10.209, 12.691, 3.625], [11.793, 5.351, 7.694], [1.696, 9.867, 9.466], [0.844, 7.643, 3.638], [0.751, 12.86, 7.424], [6.463, 4.65, 13.927], [3.403, 6.333, 8.575], [9.547, 2.23, 7.909], [3.334, 5.916, 12.24], [6.691, 6.752, 3.818], [3.5, 5.902, 1.886], [0.709, 12.776, 11.257]]}}, "structure_relaxed_by_dft": {"cubic_cell_side_angstrom": 14.232, "positions_angstrom": {"As": [[6.081, 9.408, 6.019], [10.99, 7.512, 9.142], [8.475, 2.245, 12.244], [11.008, 2.546, 12.48], [5.359, 11.331, 10.237], [4.126, 13.436, 1.374], [8.847, 6.363, 9.696], [9.309, 8.995, 4.534], [12.296, 7.093, 11.246], [12.718, 9.516, 11.221], [2.862, 2.854, 10.532], [12.916, 10.586, 5.141], [7.271, 10.276, 3.995], [0.46, 0.811, 8.321], [8.99, 8.269, 13.199], [9.301, 12.976, 5.786], [2.712, 0.599, 9.389], [8.252, 12.845, 12.368], [8.839, 6.01, 12.149], [8.895, 11.137, 10.683], [10.946, 13.776, 7.358], [10.729, 0.759, 0.781], [7.755, 9.833, 7.818], [4.779, 11.425, 6.712], [1.864, 2.096, 12.703], [14.038, 4.195, 5.54], [11.686, 3.057, 0.584], [5.872, 13.225, 11.767], [7.033, 3.011, 7.674], [1.861, 12.948, 0.454], [6.038, 1.181, 9.087], [6.957, 9.616, 10.905], [6.272, 6.112, 12.077], [11.631, 9.659, 1.35], [6.7, 12.076, 8.224], [9.534, 8.269, 1.374], [2.563, 13.924, 12.513], [3.67, 6.622, 6.333], [6.12, 8.635, 2.492], [5.284, 2.57, 11.077]], "Ge": [[10.946, 6.306, 1.624], [3.845, 11.817, 3.21], [1.297, 6.298, 5.737], [12.801, 12.796, 6.274], [10.483, 10.036, 12.253], [5.022, 12.043, 13.765], [9.559, 10.59, 6.386], [1.623, 10.596, 11.823], [6.525, 8.946, 13.274], [10.939, 10.6, 3.576], [1.386, 7.561, 9.107], [7.896, 2.948, 4.318], [5.092, 4.999, 3.497], [13.746, 6.015, 2.808], [10.236, 4.396, 9.168], [4.113, 4.563, 14.169], [0.828, 1.923, 6.073], [1.039, 14.168, 3.525], [10.649, 3.404, 5.763]], "Se": [[3.638, 2.218, 0.106], [8.823, 0.386, 10.759], [8.678, 4.881, 5.39], [4.289, 4.357, 5.685], [11.737, 9.899, 7.142], [11.678, 6.444, 3.898], [6.827, 1.473, 5.858], [9.947, 1.893, 3.884], [12.034, 3.607, 10.627], [10.761, 11.417, 14.189], [0.201, 3.788, 3.225], [9.748, 4.339, 1.067], [6.254, 3.122, 2.593], [3.894, 9.436, 3.184], [13.315, 0.615, 4.772], [2.618, 1.354, 4.57], [13.094, 6.296, 0.537], [0.194, 6.199, 10.644], [14.213, 9.437, 13.091], [4.131, 1.248, 7.588], [3.446, 10.226, 13.34], [1.47, 11.846, 3.74], [0.225, 7.957, 7.1], [0.49, 0.516, 1.309], [5.174, 12.899, 4.85], [8.366, 1.229, 0.162], [6.188, 4.577, 10.13], [11.775, 0.326, 12.882], [6.979, 10.998, 0.405], [10.132, 12.813, 3.449], [11.668, 5.664, 7.725], [1.835, 9.871, 9.564], [1.091, 7.522, 3.663], [0.654, 12.83, 7.472], [6.503, 4.72, 13.978], [3.343, 6.212, 8.704], [9.417, 2.4, 8.093], [3.067, 5.58, 12.447], [6.508, 6.828, 4.045], [3.439, 5.652, 1.952], [0.738, 12.797, 11.415]]}}, "run_times": ["melt and quench on a learned NEP in LAMMPS, and an anneal on PET-MAD-S 1.6, 6 runs (100 atoms): 709 to 776 s each on 4 vCPUs (Intel Xeon).", "r²SCAN+rVV10 relaxation in VASP, 6 runs (100 atoms): 490 to 795 s each on 16 vCPUs (AMD EPYC, Intel Xeon).", "r²SCAN response to a field in VASP, 3 runs (100 atoms): 1,829 to 3,075 s each on 16 vCPUs (AMD EPYC).", "r²SCAN+rVV10 force constants in VASP, 3 runs (100 atoms): 627 to 755 s each on 16 vCPUs (AMD EPYC, Intel Xeon).", "r²SCAN+rVV10 elastic constants in VASP, 6 runs (100 atoms): 682 to 1,736 s each on 16 vCPUs (AMD EPYC, Intel Xeon).", "HSE06 levels in VASP, 4 runs (100 atoms): 254 to 1,642 s each on 16 vCPUs (AMD EPYC).", "r²SCAN optical spectrum in VASP, 4 runs (100 atoms): 360 to 737 s each on 16 vCPUs (AMD EPYC, Intel Xeon).", "r²SCAN response to a field in VASP, with no result: 88 s on 16 vCPUs (Intel Xeon)."]}